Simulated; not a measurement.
{"material": "amorphous Sb₂₃Te₆₇Se₁₀", "nominal_atomic_percent": {"Sb": 23.0, "Se": 10.0, "Te": 67.0}, "how_its_cells_were_made": "A learned potential (a NEP) cooled 6 melts of about 99 atoms (starting temperature 1200 K) at 0.7 to 2.1 K/ps, under 0.3 GPa, and another, PET-MAD, annealed them. VASP, in r²SCAN+rVV10 without spin, then relaxed each glass's atoms and volume at 0 K. The melts were cooled under a load, which was chosen to bring six trial glasses near their measured densities. So fast a quench leaves more disorder than a real glass has, and the composition may really crystallise or unmix.", "remarks": ["Some of these results are doubtful; see the notes after them."], "cell": "Number 3 of 5. One cell's values scatter about the glass's.", "atoms_in_the_cell": {"Sb": 24, "Se": 10, "Te": 69}, "structure": {"method": "A learned potential's quench, last relaxed in r²SCAN+rVV10 by our DFT code.", "cubic_cell_side_angstrom": 15.311, "positions_angstrom": {"Sb": [[3.83, 5.33, 1.71], [11.01, 8.55, 14.97], [6.63, 4.95, 7.24], [4.67, 8.75, 14.08], [4.19, 13.35, 10.88], [8.26, 13.25, 5.39], [0.57, 8.84, 12.99], [6.28, 7.43, 4.47], [13.22, 5.34, 5.53], [14.68, 3.86, 2.17], [10.52, 6.0, 11.79], [9.12, 9.78, 3.53], [13.0, 3.21, 9.82], [2.2, 0.22, 13.55], [9.5, 0.79, 0.06], [14.25, 3.43, 13.31], [12.24, 0.39, 6.64], [2.81, 13.87, 4.7], [7.12, 1.56, 2.67], [0.33, 1.88, 5.82], [4.71, 2.0, 5.43], [12.11, 12.22, 0.88], [1.81, 5.92, 5.15], [1.29, 8.91, 8.29]], "Se": [[11.56, 3.5, 12.06], [7.67, 14.72, 1.35], [6.58, 4.74, 4.65], [14.49, 0.6, 7.89], [14.95, 6.36, 3.64], [10.32, 11.84, 4.72], [5.13, 14.98, 4.14], [7.43, 7.62, 1.98], [8.94, 2.97, 1.45], [13.16, 3.02, 4.14]], "Te": [[2.23, 3.51, 3.74], [6.14, 9.65, 1.11], [3.31, 11.79, 2.6], [0.77, 11.64, 12.74], [7.05, 9.83, 7.4], [11.25, 14.9, 2.85], [3.65, 15.27, 0.86], [4.45, 4.36, 12.25], [1.63, 14.08, 9.91], [12.1, 9.44, 12.15], [13.68, 9.85, 0.37], [9.54, 11.14, 0.54], [13.1, 1.92, 0.39], [13.8, 14.66, 4.09], [6.85, 12.03, 12.64], [1.47, 5.87, 0.21], [10.39, 3.78, 6.84], [6.99, 1.5, 7.18], [6.39, 10.54, 4.72], [8.47, 8.68, 10.33], [12.48, 13.26, 10.2], [5.41, 6.11, 14.59], [14.12, 8.46, 6.0], [1.96, 8.66, 0.21], [3.37, 12.12, 13.46], [3.84, 12.08, 6.93], [14.6, 14.76, 0.05], [8.14, 2.01, 13.25], [9.08, 0.08, 11.47], [14.03, 1.04, 11.73], [10.53, 1.72, 8.76], [15.23, 12.39, 5.44], [1.46, 1.48, 10.65], [9.49, 0.54, 4.8], [13.85, 7.16, 10.28], [9.15, 7.79, 5.76], [2.82, 7.96, 11.41], [7.67, 9.35, 12.91], [6.16, 5.99, 10.78], [11.67, 8.09, 2.58], [5.05, 2.33, 0.7], [9.28, 13.33, 13.37], [0.83, 11.91, 1.43], [10.26, 6.03, 3.84], [4.88, 0.37, 12.37], [14.54, 10.65, 3.35], [12.18, 4.84, 0.94], [12.49, 13.61, 13.76], [1.33, 0.29, 2.43], [0.09, 4.36, 7.22], [4.36, 2.37, 10.02], [1.8, 2.98, 14.1], [5.29, 7.62, 7.47], [12.81, 9.45, 8.22], [2.74, 0.69, 7.0], [3.43, 10.17, 9.75], [2.02, 10.22, 5.87], [9.08, 6.46, 14.22], [8.44, 4.51, 10.48], [11.77, 12.99, 7.53], [14.91, 10.91, 9.36], [10.52, 10.86, 10.44], [3.48, 7.69, 3.3], [0.06, 4.88, 10.92], [13.26, 6.47, 14.3], [8.76, 13.38, 8.19], [5.99, 14.38, 8.24], [3.89, 4.32, 7.73], [11.77, 5.72, 8.64]]}}, "density": {"method": "The volume that VASP's r²SCAN+rVV10 gave after the learned potential's quench.", "known_error": "It was about 4% under the measured density in 32 chalcogenide glasses and films.", "g_per_cm3": 5.79}, "thermal_conductivity": {"method": "Calculated by the harmonic theory of Allen and Feldman, in r²SCAN+rVV10 without spin, by our plane-wave PAW DFT code. That relaxed the cell's atoms again at its volume, to 0.003 eV/Å, and found its force constants by perturbation theory, at 300 eV and Γ. They were interpolated to 4×4×4 wavevectors. The long-ranged forces of the Born charges are left out in this cell, where the filled and empty levels at that k-point, which may be a defect's, lie within 0.5 eV, and the levels there are smeared by 0.05 eV. A mode's diffusivity sums its couplings to the others by the heat flux, and we gave that sum's delta function a Gaussian's standard deviation of 0.26 meV, which is four spacings of the lower half of the modes. The modes have Bose–Einstein statistics, and the structure is frozen at every temperature. Anharmonicity, the long free paths of sound waves, any electrons' heat and a film's interfaces are left out.", "known_error": "It usually reads low, and it failed its check on changes. For about 35 chalcogenide glasses and films at room temperature, it gave a median of about 0.75 of the measured value, and 0.6 to 1.15 for eight in ten. Most bulk selenides read about 0.7, as did Ge₂Sb₂Te₅, the best-measured film, while one laboratory's films and two Te-rich glasses mostly read high. It followed the changes among bulk Ge–Ga–Se glasses, but among like tellurides it did worse than assuming none. Other temperatures are unchecked, and many such glasses soften or crystallise below 600 K.", "at_300_k_w_per_m_k": 0.149, "along_x_y_and_z_at_300_k_w_per_m_k": [0.142, 0.15, 0.156], "by_temperature_w_per_m_k": {"100 K": 0.14, "150 K": 0.146, "200 K": 0.148, "250 K": 0.149, "300 K": 0.149, "400 K": 0.15, "500 K": 0.15, "600 K": 0.15}}, "notes_on_the_results": {"remarks": ["3 of the 6 melts showed Bragg peaks at first, and ended amorphous only when cooled again, faster.", "1 of the 6 melts ended with crystallites or stacked layers, and is left out."]}, "run_times": ["r²SCAN+rVV10 relaxation, perturbation theory and Allen–Feldman sums in our DFT code (103 atoms): 3,634 s on 16 vCPUs (AMD EPYC)."]}